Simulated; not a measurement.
{"formula": "InAl4Sb5", "space_group": "Imm2", "property": "point defect", "of": {"defect": "Co on In's site"}, "method": {"name": "HSE06 supercell at one k-point, with the atoms held where r²SCAN+rVV10 left them after a search in PBEsol, and corrected for its size", "program": "VASP 6.6.1, with our DFT code for the band gap and the permittivities, and pydefect 0.10.1 for the correction", "known_error": "Twelve levels of V to Ni in five semiconductors, none an oxide or halide, lay 0.2 eV too near the valence band on average and up to 0.75."}, "notes": ["Charges from +2 to −4 were calculated, in a supercell of 50 atoms whose images lie 10.8 Å apart. There, at one mean-value k-point, away from Γ, VASP relaxed 34 defect structures with PBEsol, and then, with r²SCAN+rVV10, the best at each charge that the defect held. A relaxation stops, often at its first step in the second functional, once it is predicted to gain under 4 meV more in the first or 8 meV in the second, and that gain is counted. One that runs out of steps may have up to 50 meV left. The size correction (after Kumagai and Oba) uses a static permittivity of 12.3.", "An electron that might trap itself beside it wasn't sought. Only the nearest neighbours are listed, so longer bonds may be left out.", "The remaining notes are on the crystal's structure and ground state.", "The gap in r²SCAN+rVV10 is typically 20 to 30% too narrow, by our tests.", "With spin–orbit coupling a gap in r²SCAN+rVV10 is usually too narrow, so it needn't be nearer the real one than the gap without."], "caution": "Some of these results are doubtful; see the notes after them.", "structure": {"cell": {"a": 4.401, "b": 22.021, "c": 6.23}, "sites": [["In", "2a", 0, 0, 0], ["Al", "4d", 0, 0.2021, 0.0005], ["Al", "4d", 0, 0.3975, 0.9989], ["Sb", "2b", 0, 0.5, 0.2244], ["Sb", "4d", 0, 0.1053, 0.2564], ["Sb", "4d", 0, 0.3, 0.2548]], "relaxed_in": "r²SCAN+rVV10", "starting_structure": "a calculated one, made by putting other elements into a structure from the Materials Project or the Crystallography Open Database and relaxing it with the learned potential PET-OMat"}, "values": {"host_band_gap_eV": 1.6, "stable_charges": [0, -1, -2], "further_charges_may_be_stable": true, "transition_levels": [{"charges": "0/-1", "above_valence_band_eV": null, "below_conduction_band_eV": null}, {"charges": "-1/-2", "above_valence_band_eV": 1.54, "below_conduction_band_eV": 0.07}]}, "ground_state": {"method": "r²SCAN+rVV10", "program": "our DFT code", "energy_above_hull_meV_per_atom": 3, "magnetic_order": "none"}, "notes_on_the_results": {"notes": ["VASP then ran HSE06 on five of the defect's structures and on the perfect cell, with the atoms held. Those are the states that were stable in r²SCAN or might become so, and the hybrid hasn't tested any other charge. The valence-band top is the perfect cell's highest level, moved by r²SCAN's step from its k-point to the true top, and the gap of 1.6 eV is HSE06's by our DFT code. These values leave out spin–orbit coupling, which narrows the ground state's gap by 0.18 eV.", "As the Fermi level rises through the gap, the defect's charge goes from 0 to −1, then −2. (0/−1) isn't settled: at a charge of 0, a further hole may well be held like the one before it, but this method can't show by how much. (−1/−2) lies 1.54 eV above the valence-band top and 0.07 eV below the conduction-band bottom. It isn't known whether the defect can turn positive.", "Counting from the valence-band top, the study from r²SCAN+rVV10's energies, in the same gap, has (0/−1) at 0.03 eV; (−1/−2) at 1.35 eV.", "At a charge of −1, with three unpaired electrons and 94% of the atoms' spin on one Co, it has 4 Sb at 2.54 to 2.58 Å, where In had 4 Sb at 2.80 Å. At a charge of −2, with two unpaired electrons and 95% of the atoms' spin on one Co, it has 4 Sb at 2.51 to 2.56 Å, where In had 4 Sb at 2.80 Å.", "Where Co has a partly filled d or f shell, its levels are less sure, since its structures and spins are r²SCAN's, and a hybrid too can misplace such a shell. That near the conduction-band bottom, and at so high a charge, (−1/−2) may not lie in the gap at all, given the error of the correction for the cell's size.", "These further numbers aren't settled. By HSE06's own states, at +2, +1, 0, −1 and −2, (0/−1) lies 0.01 eV inside the valence band. The energy of so spread a hole depends on the cell. At its one k-point, the perfect crystal's highest filled level lies 0.33 eV below the valence-band top, and the hole gains up to 0.09 eV by exchange with itself."]}, "run_times": {"this_property": ["Our DFT code, r²SCAN single point, 2 runs (10 atoms): 10 s (25 k-points) and 25 s (120 k-points) on 4 vCPUs (Intel Xeon).", "Our DFT code, r²SCAN single point with band energies, 5 runs (10 atoms): from 6 s (25 k-points, bands at 7 k-points) to 62 s (25 k-points, bands at 63 k-points) on 4 vCPUs, summing to 1.8 min.", "Our DFT code, HSE06 single point with band energies (10 atoms, 64 k-points, bands at 3 k-points): 3.0 min on 16 vCPUs (AMD EPYC).", "Our DFT code, r²SCAN DFPT Γ-point phonons, permittivity and Born charges with their ground state (10 atoms, 80 k-points, 280-point k-mesh for the density and further k-points of its own for the field's response): 2.2 min on 16 vCPUs (AMD EPYC).", "pydefect, finite-size charge corrections, 44 runs: 2 to 4 s each on 4 vCPUs, summing to 98 s.", "Its runs, timed or not, include those on the perfect crystal, and the semilocal search for the defect's structures."]}}